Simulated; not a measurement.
{"formula": "Fe2AlGe", "space_group": "Fm-3m", "property": "pair of antisites", "of": {"defect": "Al and Ge on each other's sites", "charge": 0}, "method": {"name": "r²SCAN supercell, relaxed in a fixed cell", "program": "dft", "known_error": "It wasn't checked against measurement; in our tests larger cells changed it by up to 0.52 eV, and may change it by more where the two atoms aren't neighbours or leave their sites."}, "notes": ["Two nearby atoms of unlike elements, from among Al, Fe and Ge, were exchanged in an antiferromagnetic supercell of 64 atoms that repeats every 9.9 Å, and all atoms were relaxed in the fixed cell.", "The remaining notes are on the crystal's structure and ground state.", "r²SCAN puts the magnetic metals Cr, Fe and Co too low in energy beside many of their compounds, so one that has been made can seem unstable, most of all where that element is among its competing phases.", "r²SCAN can give a metal moments that are too large, or that the real one lacks, and can choose the wrong order."], "caution": "Some of these results are doubtful; see the notes after them.", "values": {"energy_to_exchange_two_nearby_atoms_eV": -0.12}, "structure": {"cell": {"a": 5.722}, "sites": [["Fe", "8c", 0.25, 0.25, 0.25], ["Al", "4a", 0, 0, 0], ["Ge", "4b", 0.5, 0.5, 0.5]], "relaxed_in": "r²SCAN", "starting_structure": "a calculated one from the Materials Project"}, "ground_state": {"method": "r²SCAN", "program": "dft", "energy_above_hull_meV_per_atom": 198, "magnetic_order": "antiferromagnetic"}, "notes_on_the_results": {"notes": ["The cheapest pair is Al–Ge (2.86 Å), whose exchange takes −0.12 eV. Since that is below zero, the crystal is lower with some atoms exchanged than in this order.", "The mean distance to the atoms that were nearest to each site goes from 2.48 to 2.43 Å with Ge on Al's site (8 Fe) and from 2.48 to 2.51 Å with Al on Ge's site (8 Fe).", "A learned potential (PET-OMat) gave DFT its first guess, and found no other low minimum by pushing the atoms around this pair, leaving aside any in which it goes back. Further pairs were relaxed only with that potential, which puts Al–Fe (2.48 Å) and Fe–Ge (2.48 Å) higher, though it can misrank them."]}, "run_times": {"this_property": ["The learned potential PET-OMat, relaxations of a supercell with an antisite pair (64 atoms, 3 defect positions): 18 s on 16 vCPUs (AMD EPYC).", "r²SCAN relaxation in a fixed cell, 2 runs (64 atoms, 3×3×3 k-mesh, spin-polarised, 4 steps): 68 s to 1.7 min each on 16 vCPUs (AMD EPYC).", "r²SCAN single point, 2 runs (4 atoms, spin-polarised): 8 s (432 k-points) and 20 s (3,456 k-points) on 4 vCPUs (AMD EPYC).", "r²SCAN single point (64 atoms, 6×6×6 k-mesh, spin-polarised): 6.1 min on 16 vCPUs (AMD EPYC).", "Together these used 2.5 vCPU-hours.", "Its runs, timed or not, include those on the perfect crystal."]}}